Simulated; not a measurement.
{"film": "Ru", "face": "Ru(0001)", "precursor": "Ru3(CO)12", "co_reactants": ["NH3", "H2"], "about": "A calculated cycle of thermal atomic layer deposition (ALD), in growth on one face of the film itself, so it says nothing of nucleation on another material. Its values are calculated, and use a measurement only where they say so. The precursor and the process may never have been tried, and volatility wasn't calculated. * marks an adsorbed species, (g) a gas and (s) a solid. Formulas show which atoms are joined, and no multiple bonds.", "caveat": "In rev-vdW-DF2's tests of this slab with Cl, CO and an adatom, a finer k-mesh than the energies' moved an energy of adsorption by up to 0.01 eV (0.5%), a wider cell (where the site was the same) by 0.01 eV (0.6%), and more held layers by 0.07 eV (3.3%), where the percentages are of those energies' mean size.", "series": ["Thermal ALD on Ru(0001) with NH3 and then H2, in which the metal's precursor changes", "Thermal ALD on Ru(0001) from Ru3(CO)12, in which the co-reactant changes", "Thermal ALD from Ru3(CO)12 and NH3 and then H2, in which the film or its face changes"], "conditions": "Ru3(CO)12 at 10 Pa for 2 s, then NH3 at 100 Pa for 10 s, then H2 at 100 Pa for 10 s, each followed by 5 s in vacuum. Single Ru(CO)4 units are in equilibrium with larger molecules, which are taken to land as such units with no barrier.", "method": {"slab": "The slab was cut from the crystal at rev-vdW-DF2's lattice (a = 2.711, c = 4.276 Å), and is 6.4 Å thick, with its lowest 50% of atoms held.", "dft": "Plane-wave PAW DFT in our DFT code. Each adsorbed fragment and each step was calculated alone on a slab about 11 to 14 Å wide. Learned potentials proposed poses and paths, and rev-vdW-DF2 gave the structures and the adsorbates' harmonic vibrations. r²SCAN+rVV10, optB88-vdW and RPBE are single points on those. optB88-vdW is close kin to rev-vdW-DF2, so their agreement shows little. RPBE has no dispersion, and can leave a molecule unbound on those structures, which acts as a false barrier to its landing, so its kinetics means little for bulky precursors.", "network": "The steps were listed by rule: the loss of each ligand, the scissions of small fragments, chosen transfers of H and of ligands, and the ways to volatile products. A step outside that list may be faster. A metal complex or silane that any of our cycles doses is taken only in the pose in which it lands, even where a step makes it on the face. Some have a form that is lower by 0.2 to about 2 eV, so such a step can be far too slow. No step here joins C* to C2*, which can matter. ", "rates": "Harmonic transition-state theory, on the adsorbates' own modes less a saddle's lowest, with those under 50 cm⁻¹ raised to that, and ideal gases with their full entropy. There's no tunnelling, and equivalent paths count once. Diffusion and a molecule's landing in its adsorbed state are assumed to have no barrier. An atom joins or leaves a solid, with no barrier, as a bare adatom. On a flat face a lone one usually lies well above the solid, so the last ligand may leave more easily at a real step or island. A metal atom can also do so with one of the face's O, as at a kink, and in a further run with one halogen. Either can give etching, which may or may not be real. Where DFT's layers of a compound film's own elements, or of Al or Zn, gather into islands, atoms also pass straight between those and the solids, which can speed etching as well as growth, though a step's values are a lone adatom's. Other atoms first have to leave theirs.", "simulation": "Our own mean-field rate equations, with 15 sites a nm² and nothing fitted to measurements, ran from the clean face for up to 100 cycles. Residues can go on building up for thousands, so even a growth that isn't marked as still changing may later fall, or stop. By-products never return, one with a metal, Si or B but no C or H leaves no faster than its vapour pressure in that functional allows (where it isn't also a reactant, and the calculated solids and 100 Pa of O2 can make it up; RPBE's is often many powers of ten above the others', and can give false etching), and the face keeps its structure. In a cycle, residues stay on top and block the face, and a solid that their chemical potentials favour is only noted. The precursor was also run by itself, on the steps that all its cycles on this face share, and once more with its metal's carbides, nitrides, oxides and phosphides free to grow and one atomic layer of the film within reach. Any carbon of its own can also become graphite, with no barrier, in a third such run, and in no other. In those three its own O, and its N except on a nitride, are crowded as its other fragments are. No other solid has a surface of its own, so the model can miss the growth of an oxide that ends a real window. The cycles ended sooner only where they repeated exactly, or were very slow to integrate. Any others are marked as still changing if their deposit varied by over 5% plus 0.005 atoms a nm² in the last 30, unless they swing. A swing's mean can depend on the time steps. Bare foreign adatoms that are under 1e-20 a site name no solid, unless the face also holds islands of them, or bare carbon chains.", "crowding": "A fragment's binding weakens as in DFT's layers of it, or of one with the same two or more atoms other than H, and steeply beyond the densest, which a small cell can make too sharp for a large ligand. Any other, and NH3, is raised by the layer's spreading pressure times its van der Waals footprint, and if it's volatile by at most its binding. Any attraction in DFT's layers is left out, unless single atoms gather into islands. A gas with a calculated vapour pressure counts as volatile above 1e-4 Pa, a sharp switch that can itself start or stop the growth. Only this cycle's own layers lend their curves, so another cycle on this face may crowd the same fragment differently. A molecule that may lie on top of the layer takes almost no room, so one that evaporates slowly can pile up past a layer. A metal complex's saddle is raised as its reactants are, and any other by the mean of its two sides. There are no hydrogen bonds between unlike species, so NH3 and H2O are hindered too much. In 5678 of our rev-vdW-DF2 calculations of a fragment or a saddle in a layer of another, made after this rule was chosen, the mean rise was 0.52 eV, and 0.80 eV by this rule, whose mean error was 0.50 eV (77% of the rises' mean size). 40% of those layers were of O, CO, Cl or F, and 75% on pure metals. A full layer can jam, since a step's products need their whole size in it, which can give a false lack of growth. Growth can be very sensitive to those sizes: making one residue 7% smaller cut one cycle's a hundredfold, and giving fragments that differ only in H their own sizes, in place of one, moved some onsets by over 200 K, in several functionals alike. The model also assumes that H crowds only H, that bare metal atoms crowd only each other, that a co-reactant's own O, N, halogen, Si, B, Al or Zn species crowd only each other (but for O beside a halide or oxide precursor), and that all the rest crowd each other. In DFT's layers those groups do crowd each other. The assumption stands in for a real layer's defects and for reactions on top of it, so the groups' amounts can add up to more than a real face holds. One further run has a single group."}, "checks_against_measurements": ["This model missed our pass mark against published processes (70% of each outcome right, and temperatures within 50 K, better than guessing their median and 75% in order). So did an earlier version, whose cases guided its changes. It ran at its own doses, on flat faces, and is fitted to no case, but wasn't built blind to any. Growth counted, self-limited or not, at any temperature that the paper tried, unless one foreign solid stayed favoured. The figures are rev-vdW-DF2's. Its new cases are too few for a pass. Of 6 processes that grew the metal, it grew it in 3, but all of those are just old cases with one more dose. In 6 that grew an oxide or a nitride, it grew no metal, but nothing else either. For 7 precursors, its temperatures of decomposition were a mean 219 K from the published ones (42% of the absolute temperature; +162 K with its sign), or 120 K (23%; +40 K) if their carbon can become graphite, against 85 K for guessing their median. Many of the published ones are only upper bounds, and one is disputed. On the old cases, which are no test of the changes, it grew the metal in 19 of the 24 that did (RPBE in 4, and rev-vdW-DF2 in 2 if every adsorbate crowds every other), and wrongly in 3 of the 11 that didn't. It was off by 78 K (16%; +58 K) in 18 lowest reported temperatures of growth, against 47 K for guessing, and by 267 K (50%; +255 K) in 8 of decomposition, or 126 K (24%; +37 K) with graphite, against 86 K. Temperatures outside 50 to 650 °C count as those ends, and without graphite 9 of the 15 precursors didn't decompose below 650 °C. Most of the processes that grew the metal burn the ligands of Ru, Rh or Ir, and none confirms the model's growth from a chloride, or of a silicide or an aluminide.", "Against the tabulated enthalpies of 26 whole reactions of 12 precursors (halides, carbonyls and RuO₄), for each molecule of precursor, the mean absolute error was 1.57 eV (47% of the mean size) in rev-vdW-DF2, 1.59 (47%) in r²SCAN+rVV10, 1.94 (57%) in optB88-vdW and 1.76 (52%) in RPBE. Every one was too far uphill in every method, so the methods' spread doesn't show this error. VASP repeated three of them in all but RPBE, and was a further 0.05 to 0.36 eV uphill (2% to 13% of the error). In rev-vdW-DF2, 93 differences between them of over 0.3 eV (5.1 on average) were 15% off, and 95% had the right sign. So rev-vdW-DF2 missed our pass mark (0.5 eV and 15%). For 3 that burn two precursors' ligands, the mean absolute error was 5.53 eV (8.9% of the mean size) in rev-vdW-DF2, 4.46 (7.1%) in r²SCAN+rVV10, 5.67 (9.1%) in optB88-vdW and 4.88 (7.8%) in RPBE. So rev-vdW-DF2 missed our pass mark (the same).", "Against 15 barriers of small molecules on Ru, Rh, Ir and NiAl, derived from measurements (three are those of functionals that match molecular beams, one of them RPBE), the mean absolute error was 0.41 eV (46% of the mean size) in rev-vdW-DF2, 0.50 (55%) in r²SCAN+rVV10, 0.35 (39%) in optB88-vdW and 0.16 (18%) in RPBE. On average rev-vdW-DF2 put the 7 from the gas 0.56 eV (77%) too low, the 5 splittings on the surface 0.29 eV (31%) too low and the 3 recombinations 0.28 eV (22%) too high. In rev-vdW-DF2, 29 differences between them of over 0.2 eV (0.87 on average) were 58% off, and 86% had the right sign. So rev-vdW-DF2 missed our pass mark (0.2 eV and 25%, with differences under 50% off and 85% right in sign). RPBE met it. Trends between faces are barely tested. No measured case had a halogen, a precursor or a large ligand, or was on Mo or a silicide.", "Against 9 binding energies of H, O and small molecules on Ru, Rh and Ir, derived from measurements, the mean absolute error was 0.33 eV (29% of the mean size) in rev-vdW-DF2, 0.49 (43%) in r²SCAN+rVV10, 0.33 (29%) in optB88-vdW and 0.29 (25%) in RPBE. In rev-vdW-DF2, all of them were too strong. RPBE's error is mostly that of NH₃ and two alkanes, which it binds too weakly or not at all. In rev-vdW-DF2, 7 differences between them of over 0.2 eV (0.61 on average) were 25% off, and 100% had the right sign. So rev-vdW-DF2 missed our pass mark (0.2 eV and 25%, with differences under 50% off and 85% right in sign). Trends between faces are barely tested. No measured case had a halogen, a precursor or a large ligand, or was on Mo or a compound."], "this_network": {"fragments": 50, "steps": {"with a saddle": 79, "with no saddle on their lowest proposed path": 2, "with an estimated top": 1}, "layers": 16}, "how_steps_are_given": "Each functional's list is the reaction energy and the barrier (electronic, in eV), and log10 of the rate constant per second at 200, 300 and 400 °C. All are for the bare face, and count from reactants that lie apart, so crowding changes them. A rate is the constant times each reactant's coverage, and a landing's is for one site at its dose's pressure. The bonds and the prefactor are rev-vdW-DF2's, and the prefactor goes with the electronic barrier at 300 °C. The lists of fastest steps rank only scissions, chosen transfers and desorption, and not additions or most other reverse steps, which may be faster.", "cycle": {"simulation": "rev-vdW-DF2's at 75 °C", "outcome": "unlimited growth", "its last cycle's balance for each Ru atom, to two figures, without traces but with side reactions, which an endless supply of gas can make huge": "0.33 Ru3(CO)12(g) + 0.13 NH3(g) → Ru(s) + 4 CO(g) + 0.08 H2(g)", "route": "One closed route along that cycle's net flows, for one unit of Ru. Others run beside it, so its net reaction needn't be the balance. On balance this route takes up no NH3 and H2.", "net": {"reaction": "1/3 Ru3(CO)12(g) → Ru(s) + 4 CO(g)", "electronic energy, and free energy at 200, 300 and 400 °C with each gas at 1 bar, in eV": {"rev-vdW-DF2": [3.2, 0.4, -0.13, -0.66], "r²SCAN+rVV10": [3.44, 0.64, 0.11, -0.41], "optB88-vdW": [3.18, 0.38, -0.15, -0.68], "RPBE": [2.75, -0.05, -0.58, -1.11]}, "agreement": "The functionals disagree on the sign at 300 °C, where they differ by up to 0.69 eV, or 285% of its mean size.", "by_other_methods": {"about": "Enthalpy at 298 K, partly from measurement. The gases and the solid's free atoms are in each method, in Gaussians, with rev-vdW-DF2's vibrations. The atoms condense by their elements' measured enthalpies of sublimation (CRC Handbook, 2000), and a compound forms from its elements in rev-vdW-DF2. It has no spin–orbit coupling, whose lowering of a heavy atom would put deposition further downhill. No rate or simulation uses it. Against the tabulated enthalpies of 12 reductions of gaseous halides and oxides by H₂, the mean absolute error was 0.46 eV (20% of the mean size) in ωB97M-V, 0.55 (23%) in ωB97M(2) and 0.35 (15%) in CCSD(T). So ωB97M-V missed our pass mark (0.5 eV and 15%). On the 26 reactions by which the slabs' methods were checked, the mean absolute error was 0.72 eV (21% of the mean size) in ωB97M-V, 0.85 (25%) in ωB97M(2) and 0.32 (9.4%) in CCSD(T). On the 3 that burn ligands, the mean absolute error was 1.68 eV (2.7% of the mean size) in ωB97M-V, 1.68 (2.7%) in ωB97M(2) and 0.32 (2.1%) in CCSD(T) (on the 1 that gave a value). No scored case had Rh or Ir.", "enthalpy_at_25_°C_eV": {"ωB97M-V": 1.38, "ωB97M(2)": 2.49}}}, "doses": [{"dose": "Ru3(CO)12", "sum": "1/3 Ru3(CO)12(g) + 4 CO* → Ru(CO)4* + 4 CO(g)", "steps": [{"step": "Ru3(CO)12(g) → 3 Ru(CO)4*", "times": "1/3", "rev-vdW-DF2": [-8.9, 0.0, 3.5, 3.4, 1.7], "r²SCAN+rVV10": [-10.4, 0.0, 3.5, 3.5, 3.3], "optB88-vdW": [-8.04, 0.0, 3.5, 3.4, 1.8], "RPBE": [-4.17, 0.0, -3.2, -6.9, -9.4]}, {"step": "CO* → CO(g)", "times": "4", "rev-vdW-DF2": [2.03, 2.03, -5.3, -1.7, 0.8], "r²SCAN+rVV10": [2.22, 2.22, -7.3, -3.4, -0.6], "optB88-vdW": [1.99, 1.99, -4.8, -1.3, 1.1], "RPBE": [1.65, 1.65, -1.2, 1.7, 3.7], "log10_prefactor": 16.2}]}, {"dose": "NH3", "sum": "Ru(CO)4* → Ru(s) + 4 CO*", "steps": [{"step": "Ru(CO)4* → Ru(CO)3* + CO*", "rev-vdW-DF2": [-0.49, 0.24, 11.0, 11.5, 11.9], "r²SCAN+rVV10": [-0.46, 0.36, 9.8, 10.5, 11.0], "optB88-vdW": [-0.59, 0.1, 12.5, 12.8, 12.9], "RPBE": [-0.72, 0.0, 13.0, 13.1, 13.1], "bonds_at_the_saddle": "Ru–O 2.75 Å", "log10_prefactor": 13.6}, {"step": "Ru(CO)3* → Ru(CO)2* + CO*", "note": "Its top isn't a converged saddle, but is held where a learned potential's was.", "rev-vdW-DF2": [-0.11, 0.21, 11.0, 11.3, 11.6], "r²SCAN+rVV10": [-0.18, 0.24, 10.7, 11.1, 11.4], "optB88-vdW": [-0.08, 0.23, 10.8, 11.2, 11.5], "RPBE": [-0.05, 0.26, 10.4, 10.9, 11.2], "log10_prefactor": 13.2}, {"step": "Ru(CO)2* → Ru(CO)* + CO*", "rev-vdW-DF2": [0.18, 0.41, 9.1, 9.9, 10.5], "r²SCAN+rVV10": [0.25, 0.51, 8.0, 9.0, 9.7], "optB88-vdW": [0.07, 0.33, 10.0, 10.6, 11.1], "RPBE": [-0.23, 0.13, 12.1, 12.4, 12.6], "bonds_at_the_saddle": "Ru–O 3.27 Å", "log10_prefactor": 13.5}, {"step": "Ru(CO)* → Ru* + CO*", "rev-vdW-DF2": [-0.19, 0.27, 10.0, 10.5, 10.9], "r²SCAN+rVV10": [-0.21, 0.27, 9.9, 10.5, 10.8], "optB88-vdW": [-0.22, 0.26, 10.1, 10.5, 10.9], "RPBE": [-0.22, 0.31, 9.6, 10.2, 10.6], "bonds_at_the_saddle": "Ru–C 2.84 Å", "log10_prefactor": 12.9}, {"step": "Ru* → Ru(s)", "reaction_energy_eV": {"rev-vdW-DF2": -1.34, "r²SCAN+rVV10": -1.37, "optB88-vdW": -1.26, "RPBE": -1.24}}]}]}, "competing_reactions": {"fastest_steps_of_each_reactant_and_ligand": {"Ru(CO)4*": [{"step": "Ru(CO)4* → Ru(CO)3* + CO*", "values": "as above"}, {"step": "Ru(CO)4* → Ru(CO)4(g)", "rev-vdW-DF2": [4.19, 4.19, -25.0, -17.3, -11.9], "r²SCAN+rVV10": [4.85, 4.85, -32.2, -23.2, -16.9], "optB88-vdW": [3.91, 3.91, -22.1, -14.8, -9.8], "RPBE": [2.11, 2.11, -3.0, 1.0, 3.7], "log10_prefactor": 19.5}], "NH3*": [{"step": "NH3* → NH3(g)", "rev-vdW-DF2": [1.19, 1.19, 3.7, 5.6, 7.0], "r²SCAN+rVV10": [1.3, 1.3, 2.4, 4.6, 6.1], "optB88-vdW": [1.17, 1.17, 3.9, 5.8, 7.2], "RPBE": [0.64, 0.64, 9.5, 10.4, 11.1], "log10_prefactor": 16.1}, {"step": "NH3* + O* → NH2* + OH*", "rev-vdW-DF2": [0.55, 1.15, 1.0, 3.0, 4.4], "r²SCAN+rVV10": [0.57, 1.22, 0.3, 2.4, 3.9], "optB88-vdW": [0.58, 1.14, 1.1, 3.1, 4.5], "RPBE": [0.66, 1.13, 1.2, 3.2, 4.6], "bonds_at_the_saddle": "N–H 2.07 Å, H–O 0.99 Å", "log10_prefactor": 13.1}, {"step": "NH3* → NH2* + H*", "rev-vdW-DF2": [-0.18, 1.21, 1.0, 3.0, 4.4], "r²SCAN+rVV10": [-0.24, 1.24, 0.7, 2.8, 4.2], "optB88-vdW": [-0.12, 1.27, 0.4, 2.5, 3.9], "RPBE": [-0.01, 1.36, -0.6, 1.7, 3.2], "bonds_at_the_saddle": "N–H 1.42 Å", "log10_prefactor": 13.7}], "H2*": [{"step": "H2* → 2 H*", "rev-vdW-DF2": [-0.71, 0.04, 13.0, 13.1, 13.1], "r²SCAN+rVV10": [-0.77, 0.02, 13.0, 13.1, 13.1], "optB88-vdW": [-0.67, 0.05, 13.0, 13.1, 13.1], "RPBE": [-0.66, 0.04, 13.0, 13.1, 13.1], "bonds_at_the_saddle": "H–H 1.18 Å", "log10_prefactor": 13.4}, {"step": "H2* → H2(g)", "rev-vdW-DF2": [0.52, 0.52, 9.1, 9.9, 10.5], "r²SCAN+rVV10": [0.69, 0.69, 7.3, 8.5, 9.3], "optB88-vdW": [0.44, 0.44, 9.9, 10.6, 11.1], "RPBE": [0.28, 0.28, 11.6, 12.0, 12.3], "log10_prefactor": 14.5}], "CO*": [{"step": "CO* → CO(g)", "values": "as above"}, {"step": "CO* → C* + O*", "rev-vdW-DF2": [-0.25, 2.03, -8.7, -5.1, -2.5], "r²SCAN+rVV10": [-0.44, 2.07, -9.1, -5.4, -2.8], "optB88-vdW": [-0.18, 2.13, -9.8, -5.9, -3.2], "RPBE": [0.21, 2.42, -12.9, -8.5, -5.4], "bonds_at_the_saddle": "C–O 1.77 Å", "log10_prefactor": 12.8}]}, "the_precursor_alone": {"about": "One dose and purge of the precursor on the clean face at 400 °C, in rev-vdW-DF2's simulation.", "gases_given_off_less_taken_up_per_nm2": {"CO(g)": 560000, "Ru(CO)4(g)": -140000, "Ru3(CO)12(g)": -1600}, "left_on_each_nm2": {}, "one_of_its_routes": "Ru(CO)4(g) → Ru(s) + 4 CO(g)", "steps": [{"step": "Ru(CO)4(g) → Ru(CO)4*", "rev-vdW-DF2": [-4.19, 0.0, 0.7, 2.8, 3.7], "r²SCAN+rVV10": [-4.85, 0.0, -1.1, 1.3, 2.9], "optB88-vdW": [-3.91, 0.0, 0.6, 2.7, 3.7], "RPBE": [-2.11, 0.0, 3.7, 3.7, 3.7]}, {"step": "Ru(CO)4* → Ru(CO)3* + CO*", "values": "as above"}, {"step": "Ru(CO)3* → Ru(CO)2* + CO*", "values": "as above"}, {"step": "Ru(CO)2* → Ru(CO)* + CO*", "values": "as above"}, {"step": "Ru(CO)* → Ru* + CO*", "values": "as above"}, {"step": "CO* → CO(g)", "times": "4", "values": "as above"}, {"step": "Ru* → Ru(s)", "values": "as above"}]}, "by_thermodynamics": {"about": "Each reactant's most favourable overall reaction by itself or with the film, whatever its rate, among the calculated solids and this network's gases, by rev-vdW-DF2's free energy at 300 °C.", "Ru3(CO)12": {"reaction": "Ru3(CO)12(g) → 3 Ru(s) + 6 C(s) + 6 CO2(g)", "electronic energy, and free energy at 200, 300 and 400 °C with each gas at 1 bar, in eV": {"rev-vdW-DF2": [-5.62, -7.98, -8.47, -8.93], "r²SCAN+rVV10": [-5.62, -7.99, -8.47, -8.94], "optB88-vdW": [-5.04, -7.4, -7.89, -8.35], "RPBE": [-4.58, -6.95, -7.43, -7.9]}, "agreement": "The functionals agree on the sign at 300 °C, where they differ by up to 1.04 eV, or 13% of its mean size."}, "NH3": {"reaction": "NH3(g) → 3/2 H2(g) + 1/2 N2(g)", "electronic energy, and free energy at 200, 300 and 400 °C with each gas at 1 bar, in eV": {"rev-vdW-DF2": [0.84, -0.01, -0.12, -0.24], "r²SCAN+rVV10": [0.99, 0.14, 0.03, -0.09], "optB88-vdW": [0.77, -0.08, -0.19, -0.31], "RPBE": [0.8, -0.05, -0.16, -0.28]}, "agreement": "The functionals disagree on the sign at 300 °C, where they differ by up to 0.22 eV, or 176% of its mean size."}, "H2": "none"}, "decomposition_in_the_gas": {"method": "Single points in Gaussian bases in our DFT code, on PBE0-D3(BJ) structures, for the single steps that a search with the learned potential OrbMol-v2 found likeliest. Saddles have transition-state theory's rates, and bonds that break without one a ceiling, from rejoining at every collision. The rates are for 10 Pa of the vapour in 100 Pa of N2, and are forward ones alone, so less is lost where the products rejoin. Surfaces, chains and routes of several steps aren't counted, and can be far faster. Against 5 measured rates of silanes' and aluminium alkyls' eliminations at high pressure, the rates were off by a mean factor of 18.1 in ωB97M-V, 19.8 in PBE0-D3(BJ) and 86.0 in r²SCAN-D4. As free-energy barriers, in ωB97M-V, 8 differences between them of over 0.2 eV (0.68 on average) were 29% off, and 100% had the right sign. So ωB97M-V missed our pass mark (tenfold, with differences under 50% off and 85% right in sign). No transition metal's rate was checked, nor the slowing at low pressure. These rates aren't in the simulation.", "Ru3(CO)12": {"fastest_at_400_°C": "Ru(CO)4 → Ru(CO)3 + CO", "log10 of a ceiling on the calculated channels' forward rate per second at 200, 300 and 400 °C": {"ωB97M-V": [-1.8, 1.8, 3.9], "PBE0-D3(BJ)": [0.5, 3.7, 4.4], "r²SCAN-D4": [1.1, 4.1, 5.3], "ωB97M(2)": [-1.0, 2.4, 4.8]}, "notes_on_the_results": {"doubts": ["The splitting of Ru3(CO)12 isn't counted as decomposition. In ωB97M-V, under 0.1% of the formula units in 10 Pa are single Ru(CO)4 at 100 °C, and 94.7% at 400 °C. The total lacks their reactions with each other, and the oligomers' own channels, but for a neutral ligand's loss."]}}, "NH3": {"fastest_at_400_°C": "NH3 → NH2 + H", "log10 of a ceiling on the calculated channels' forward rate per second at 200, 300 and 400 °C": {"ωB97M-V": [-38.2, -29.6, -23.6], "PBE0-D3(BJ)": [-36.8, -28.6, -22.7], "r²SCAN-D4": [-36.3, -28.1, -22.3], "ωB97M(2)": [-38.4, -29.8, -23.8], "CCSD(T)": [-37.9, -29.4, -23.5]}}, "H2": {"fastest_at_400_°C": "H2 → 2 H", "log10 of a ceiling on the calculated channels' forward rate per second at 200, 300 and 400 °C": {"ωB97M-V": [-39.8, -31.6, -25.8], "PBE0-D3(BJ)": [-38.0, -30.1, -24.5], "r²SCAN-D4": [-39.4, -31.3, -25.6], "ωB97M(2)": [-39.8, -31.6, -25.8], "CCSD(T)": [-40.2, -31.9, -26.1]}}}}, "simulated_growth": {"about": "Simulated every 25 °C. Growth is the metal's atoms a nm² in the last cycle, and counts from 0.15. It's unlimited, as in chemical vapour deposition, if it's over 30 or if a dose of the precursor by itself still deposits over a quarter as much after 200 to 1,900 s of it, on the shared steps, which lack any traps or routes that this cycle's add. That deposit may then still be changing, by tenfold or more. What one reactant deposits otherwise is named at about that share, and etching is a net loss of the metal. Such rates assume an endless supply of gas. Self-limited growth needn't be saturated, since the cycle may clear the residues that stop a reactant by itself. A window is where growth is self-limited, the metal's share of the deposit is within 9 at.% of the film's, the precursor doesn't go on depositing with its residues, and no foreign solid is named. One is named only if it's favoured at the end of every dose (in unlimited growth, of the precursor's), among the elements and the incomplete set of compounds, nearly all binary, that were calculated. The face also has to hold over one atom a nm² of each of its foreign elements, even if only in whole ligands, so a solid may be favoured within a window too. Of several, the one that gains most for each of its atoms is named, though another may be more stable. All four functionals put every checked deposition from a halide, a carbonyl or RuO4 too far uphill, by about half of its enthalpy's mean size, so a lack of growth, or etching, may be false even where they agree.", "doubt": "The precursor's carbon has no sink in the model's main runs, so any that stays shuts the face, and limits the growth by assumption. A lack of deposition by the precursor alone, or a window's upper end, is therefore no sign that it's stable. In the other limit, if its carbon can also become graphite with no barrier, which may be too easy, the precursor alone first goes on depositing at 100 °C in rev-vdW-DF2. Only bare C atoms and chains become graphite, so any other fragments can jam the face, and delay that by over 100 K.", "rev-vdW-DF2": {"outcomes": {"50 °C": "no growth of Ru", "75 to 175 °C": "unlimited growth", "200 to 350 °C": "unlimited growth, with solid C favoured", "375 to 450 °C": "unlimited growth", "475 to 650 °C": "unlimited growth, with solid C favoured"}, "°C": [100, 150, 200, 250, 300, 350, 400], "Ru in a cycle": [1.7, 39, 1200, 18000, 160000, 190000, 140000], "Ru from the precursor alone, with no sink for its carbon": [1.7, 39, 1200, 18000, 160000, 190000, 140000], "Ru from the precursor alone, if its residues can form solids, and its carbon graphite, with no barrier": [1.7, 39, 1200, 18000, 160000, 190000, 140000], "C left in broken ligands by its first dose": [0, 0, 0, 0, 0, 0, 0], "at_50_°C_where_the_cycles_give_no_growth": {"left_on_each_nm2": {"H*": 9.5, "CO*": 5.8, "NH3*": 2.6, "Ru(CO)4*": 1.6}, "most_limiting_step": "CO* → CO(g), in the dose and purge of Ru3(CO)12. Its barrier on the bare face is 2.03 eV. Made ten times faster both ways, it raises the growth a few cycles later from 0.02 to 0.12, the most of 8 tried that pile up no residue. Over the last 20 of 200 more cycles the mean growth is 0.12 with that haste, and 0.02 without."}}, "r²SCAN+rVV10": {"outcomes": {"50 to 75 °C": "no growth of Ru", "100 °C": "self-limited growth", "125 to 650 °C": "unlimited growth, with solid C favoured"}, "°C": [100, 150, 200, 250, 300, 350, 400], "Ru in a cycle": [0.24, 4.5, 86, 1800, 22000, 170000, 220000], "Ru from the precursor alone, with no sink for its carbon": [0.059, 4.5, 86, 1800, 22000, 170000, 220000], "Ru from the precursor alone, if its residues can form solids, and its carbon graphite, with no barrier": [0.059, 4.5, 86, 1800, 22000, 170000, 220000], "C left in broken ligands by its first dose": [0, 0, 0, 0, 0, 0, 0.009], "at_75_°C_where_the_cycles_give_no_growth": {"left_on_each_nm2": {"H*": 13, "NH3*": 3.9, "Ru(CO)4*": 3.1, "CO*": 0.57}, "most_limiting_step": "CO* → CO(g), in the dose and purge of Ru3(CO)12. Its barrier on the bare face is 2.22 eV. Made ten times faster both ways, it raises the growth a few cycles later from 0.011 to 0.065, the most of 10 tried that pile up no residue. Over the last 20 of 200 more cycles the mean growth is 0.065 with that haste, and 0.011 without."}}, "optB88-vdW": {"outcomes": {"50 °C": "no growth of Ru", "75 to 200 °C": "unlimited growth", "225 to 300 °C": "unlimited growth, with solid C favoured", "325 to 475 °C": "unlimited growth", "500 to 650 °C": "unlimited growth, with solid C favoured"}, "°C": [100, 150, 200, 250, 300, 350, 400], "Ru in a cycle": [2.2, 130, 3200, 42000, 250000, 200000, 140000], "Ru from the precursor alone, with no sink for its carbon": [2.2, 130, 3200, 42000, 250000, 200000, 140000], "Ru from the precursor alone, if its residues can form solids, and its carbon graphite, with no barrier": [2.2, 130, 3200, 42000, 250000, 200000, 140000], "C left in broken ligands by its first dose": [0, 0, 0, 0, 0, 0, 0], "at_50_°C_where_the_cycles_give_no_growth": {"left_on_each_nm2": {"CO*": 12, "H*": 3.9, "NH3*": 1.5}, "most_limiting_step": "CO* → CO(g), in the dose and purge of Ru3(CO)12. Its barrier on the bare face is 1.99 eV. Made ten times faster both ways, it raises the growth a few cycles later from 0.038 to 0.22, the most of 3 tried that pile up no residue. Over the last 20 of 200 more cycles the mean growth is 0.22 with that haste, and 0.038 without."}}, "RPBE": {"outcomes": {"50 to 650 °C": "unlimited growth"}, "°C": [100, 150, 200, 250, 300, 350, 400], "Ru in a cycle": [1200, 21000, 140000, 160000, 150000, 140000, 140000], "Ru from the precursor alone, with no sink for its carbon": [1200, 21000, 140000, 160000, 150000, 140000, 140000], "Ru from the precursor alone, if its residues can form solids, and its carbon graphite, with no barrier": [1200, 21000, 140000, 160000, 150000, 140000, 140000], "C left in broken ligands by its first dose": [0, 0, 0, 0, 0, 0, 0]}, "rev-vdW-DF2, if every adsorbate crowds every other": {"50 °C": "no growth of Ru", "75 to 500 °C": "unlimited growth", "525 °C": "unlimited growth, with solid C favoured", "550 to 625 °C": "unlimited growth", "650 °C": "unlimited growth, with solid C favoured"}}, "one_simulated_cycle": {"about": "Cycle 100 of rev-vdW-DF2's simulation at 75 °C, on each nm². Only the largest amounts are given.", "doses": [{"dose": "Ru3(CO)12", "gases_given_off_less_taken_up": {"CO(g)": 1.4, "H2(g)": 0.83, "Ru3(CO)12(g)": -0.12}, "left_after_its_purge": {"CO*": 11, "H*": 4.0, "N*": 3.6, "NH*": 1.2, "Ru(CO)4*": 0.3}}, {"dose": "NH3", "gases_given_off_less_taken_up": {"H2(g)": 0.15, "NH3(g)": -0.048, "CO(g)": 0.047}, "left_after_its_purge": {"CO*": 12, "H*": 4.0, "N*": 3.8, "NH*": 1.1}}, {"dose": "H2", "gases_given_off_less_taken_up": {"H2(g)": -0.96}, "left_after_its_purge": {"CO*": 12, "H*": 5.5, "N*": 3.3, "NH*": 1.5}}], "atoms_still_piling_up_in_each_cycle": {"H": 0.085, "N": 0.048}}, "simulated_window_up_to_400_°C": {"rev-vdW-DF2": "none", "r²SCAN+rVV10": "100 °C", "optB88-vdW": "none", "RPBE": "none", "agreement": "The functionals disagree on whether there is one.", "rev-vdW-DF2, if every adsorbate crowds every other": "none", "what the precursor's own deposition leaves of each window if its carbon can also become graphite with no barrier": {"r²SCAN+rVV10": "100 °C"}}}